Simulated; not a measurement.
{"formula": "C10H8CdN6S2", "space_group": "Cmce", "property": "lattice thermal conductivity", "of": {"temperature_K": 300}, "method": {"name": "the phonons' Boltzmann equation with three-phonon, four-phonon and isotope scattering, and wave-like tunnelling between branches, on forces from r²SCAN+rVV10", "program": "The DFT code, phono3py 4.13 and FourPhonon 1.3, with our own scripts for the force constants", "known_error": "In our tests near 300 K, some in PBEsol, crystals that were too anharmonic for this method or had imaginary modes came out at 0.3 to 4 times the measured value."}, "notes": ["An element's sites are numbered in the order in which the structure lists them.", "Wavevectors q are in the reciprocal axes of the conventional cell. After ≡ comes the shortest equivalent one.", "The remaining notes are on the crystal's structure and ground state.", "The gap in r²SCAN+rVV10 is typically 20 to 30% too narrow, by our tests."], "caution": "Some of these results are doubtful; see the notes after them.", "values": {"conductivity_W_per_m_K": null}, "structure": {"cell": {"a": 9.979, "b": 14.988, "c": 8.576}, "sites": [["Cd", "4a", 0, 0, 0], ["C", "8e", 0.25, 0.0363, 0.25], ["C", "8e", 0.25, 0.2147, 0.25], ["C", "8f", 0, 0.1217, 0.6983], ["C", "16g", 0.1719, 0.1665, 0.1468], ["N", "8f", 0, 0.1167, 0.8363], ["N", "16g", 0.1687, 0.0772, 0.1501], ["H", "8e", 0.25, 0.2868, 0.25], ["H", "8e", 0.25, 0.4639, 0.25], ["H", "16g", 0.1102, 0.1991, 0.0596], ["S", "8f", 0, 0.1307, 0.5114]], "relaxed_in": "r²SCAN+rVV10", "starting_structure": "a measured one from the Crystallography Open Database"}, "ground_state": {"method": "r²SCAN+rVV10", "program": "dft", "energy_above_hull_meV_per_atom": 245, "magnetic_order": "none"}, "notes_on_the_results": {"notes": ["The conductivity isn't settled, since the calculation gives its phonons a mean width of 28.5% of their frequencies, counting none as over 100%, which is too wide for the method, whose limit is 8%. That width may be the method's error, since the crystal has stiff bonds, with phonons up to 3212 cm⁻¹, and where such bonds swing, as in a molecular ion, this method can overstate four-phonon scattering. Without four-phonon scattering, whose calculated rates are unsure once they are so high, the mean width would be 3.3%. The fitted force constants give no imaginary phonon.", "Much of the heat would pass by tunnelling between modes, which this method overestimates in a crystal of weakly bound layers, chains or molecules. The solution itself came to 1.21 W/(m K), as a mean over directions. That and the figures below may be far off, and count as no values. In our tests, crystals that were too anharmonic mostly came out at 0.4 to 0.9 times their measured conductivities, but CuI at 4 times. The force constants were fitted to the forces in 36 randomly displaced supercells, with Born charges found by perturbation theory with r²SCAN.", "By direction, the solution came to 0.58 W/(m K) along a, 1.88 along b and 1.16 along c. The lowest isn't settled, since much of it is tunnelling between modes, which this method overestimates across weakly bound layers or chains.", "The heat capacity is 1.57 MJ/(m³ K). In displacements as large as classical thermal motion's, the cubic forces are 13% of the harmonic ones. The strongest bonds set that figure, which says little of a loosely held atom. Over all the modes, most of which carry little heat, the phonons' widths are on average 28.5% of their frequencies, and would be 3.3% without four-phonon scattering. Four-phonon collisions make 62% of the scattering of those that carry the heat.", "Half of the heat is carried by phonons below 33 cm⁻¹, and nine tenths below 358, in a spectrum that reaches 3212 and whose widest gap runs from 2089 to 3152. Half is carried by free paths of over 1.9 nm, in modes that hold 0.95% of the heat capacity. Half is carried by phonons that are faster than 1.6 km/s, and half by those that live longer than 1.3 ps. These medians follow whichever modes still carry the heat, so more scattering can raise them.", "By frequency, in steps of 50 cm⁻¹ from zero, the shares of the heat are 58, 19, 5, 4, 0, 0, 1, 2 and 7%, with 3% above 450. By branch, counted from the lowest at each wavevector, the first 6 carry 21, 22, 12, 2, 2 and 8%, and the other 156 together 33%.", "These are the 8 modes with the largest shares of the heat on this mesh of 90 wavevectors, each with its number of equivalent wavevectors, its frequency, speed and lifetime, and their joint share: branch 2 at q = (0, 1/3, 1/5), ×4, 26 cm⁻¹, 2.3 km/s, 4.9 ps, 8.6%; branch 3 at q = (0, 1/3, 1/5), ×4, 32 cm⁻¹, 3.1 km/s, 1.9 ps, 5.6%; branch 1 at q = (1/3, 1/3, 1/5), ×8, 23 cm⁻¹, 1.5 km/s, 3.1 ps, 4.7%; branch 3 at q = (0, 0, 1/5), ×2, 31 cm⁻¹, 3.2 km/s, 2.3 ps, 4.2%; branch 2 at q = (0, 1/3, 0), ×2, 15 cm⁻¹, 1.9 km/s, 6.0 ps, 3.6%; branch 1 at q = (0, 1/3, 1/5), ×4, 22 cm⁻¹, 1.9 km/s, 3.1 ps, 3.4%; branch 2 at q = (0, 0, 1/5), ×2, 17 cm⁻¹, 2.2 km/s, 3.0 ps, 2.7%; branch 1 at q = (1/3, 0, 1/5), ×4, 23 cm⁻¹, 1.9 km/s, 1.9 ps, 2.7%. The modes nearest Γ also stand for the longer waves that the mesh misses, so their shares, and those of the lowest frequencies, depend on the mesh. The four-phonon rates are sampled at random, so the lifetime and share of a mode that is scattered mostly that way can be far off.", "It would be 41% higher without four-phonon scattering, the same with one isotope of each element, and the same by relaxation times, which treat every collision as resisting the flow. Tunnelling between modes gives 90% of it, or 1.1 W/(m K), which is left out of the shares of the heat above. In grains of 100 nm, whose walls scatter every phonon, it is 1.20 W/(m K), or 99% as much. That includes 1.1 W/(m K) of tunnelling, which was calculated again with the walls' scattering added to the modes' widths. Of the heat in those grains, tunnelling aside, half is carried below 33 cm⁻¹ and nine tenths below 408, and the lowest three branches carry 53%. Tunnelling isn't calculated again for the mean values without four-phonon scattering and with one isotope of each element, but is held at 1.1 W/(m K).", "By the fitted force constants, the lowest optical mode at Γ is 36 cm⁻¹, with 39% of its kinetic energy on S, 32% on N (22% on N2) and 28% on C (13% on C1 and 11% on C4); and the lowest mode of the waves that double the cell, at the zone-boundary point q = (1, 0, 0) ≡ (0, 1, 0), is 13 cm⁻¹, moving the atoms mostly along c, with 33% of its kinetic energy on Cd, 27% on C, 21% on N (14% on N2) and 18% on S. Under 40 cm⁻¹ the fit can be off by tens of cm⁻¹, and can hide a weak instability. A mode can be low because its atoms are heavy, so these shares needn't show which atom is held most loosely.", "At 300 K its phonons are strongly damped. Heat then also shifts their frequencies, which is left out, and can change the value by a third or more. The widths and the four-phonon share may be too high, and the conductivity too low, since the crystal has stiff bonds, with phonons up to 3212 cm⁻¹, and where such bonds swing, as in a molecular ion, this method can overstate four-phonon scattering. Hydrogen's zero-point motion is large, and its effect on the force constants is left out. In our test, r²SCAN gave LiH 1.5 times its measured conductivity, and NaH 3 times a pressed pellet's.", "In its harmonic spectrum, by frozen waves, a mode at Γ or on the zone's boundary is too soft, beside the calculation's noise, to be sure of its frequency or that it's real.", "The remaining notes are on the crystal's structure and ground state.", "Its volume ends 6% smaller than in the measured structure from which it began. The calculation leaves out thermal and zero-point expansion."]}, "run_times": {"this_property": ["Drawing of randomly displaced supercells: 5 s on 4 vCPUs (AMD EPYC).", "r²SCAN+rVV10 single point, 40 runs: from 6 s (162 atoms, 2 k-points) to 48 s (270 atoms, 2 k-points) on 16 vCPUs, summing to 16 min.", "r²SCAN DFPT permittivity and Born charges with their ground state (54 atoms, 36 k-points, further k-points of its own for the field's response): 42 s on 16 vCPUs (Intel Xeon).", "phono3py and FourPhonon, phonon Boltzmann transport with three-phonon scattering and randomly sampled four-phonon processes, after a fit of force constants to given forces (54 atoms, 90 three-phonon q-points): 14 min on 16 vCPUs (Intel Xeon).", "Together these used 8.3 vCPU-hours."]}}